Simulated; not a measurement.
{"reaction": "[MoOF₄(H₂O)] + H⁺ + e⁻ ⇌ [MoOF₃(HF)(H₂O)]", "what": "Reduction of Mo(VI) with 4 × fluoride, at a net charge of 0, to Mo(V), with a proton for each electron", "ligand": {"name": "fluoride", "as_a_neutral_molecule": "HF", "SMILES_without_its_movable_protons,_and_with_its_donors_numbered": "[F-:1]"}, "about": "An equilibrium in water at 25 °C and infinite dilution, of the sort that decides what wet etches, cleans and polishes dissolve and keep in solution. A complex here has one central atom, and is given in its lowest form found, with whatever number of bound waters that has. Ions and ligands are crossed to fill series, so many of these species would really precipitate, polymerise or react further, or form too slowly to be seen, and none of that is considered.", "series": ["Reduction of M(VI) with 4 × fluoride, at a net charge of 0, to M(V), with a proton for each electron", "Reduction of Mo(VI) with 4 × L, at a net charge of 0, to Mo(V), with a proton for each electron", "Reduction of Mo(VI) with n × fluoride, at a net charge of 0, to Mo(V), with a proton for each electron", "Reduction of Mo(VI) with 4 × fluoride, at a net charge of q, to Mo(V), with a proton for each electron"], "method": {"solvent": "There are two models of the water, both inside a continuum. The fuller one gives each solute 12 explicit outer waters, beyond any that are bound to its centre. The other has no outer waters. The continuum has no hydrogen bonds, and hydrates small or highly charged ions too weakly, so without outer waters a reaction that neutralises charge is often too favourable by many powers of ten.", "structures": "The learned potential OrbMol-v2, with a cheap continuum and corrections from DFT, searched the number of bound waters, the donors, the protons' places, the shape and the conformation. The lowest forms were then relaxed in B3LYP-D4 by PySCF, in C-PCM water with SMD's radii, with def2-SVP on H to F, def2-TZVP on heavier atoms (less the main groups' f functions), and diffuse functions on N, chalcogens and halogens. They were ranked by their free energy in ωB97M-V, the main method, less 8 kJ/mol for each bound water, which is our estimate of its gain from outer waters. The lowest was given outer waters, as were any close second and any likely form with one or two more bound waters, which may last only among outer ones. The lowest of those was then taken, by that method and the potential's vibrations, or by DFT's own where those were in doubt. It's used in every method. The model with no outer waters uses the form from which that cluster was begun, which needn't be its own lowest. Except under its clusters, a species is described below as it is with no outer waters.", "outer_waters": "The learned potential searched about 250 arrangements of the outer waters on that form, and B3LYP-D4 relaxed the whole of the likeliest cluster in which the solute keeps its protons and ligands. Its vibrations are from one-sided differences of DFT's forces, less the potential's estimate of their anharmonic error. A solute X has the chemical potential of X(H₂O)₁₂, less that of (H₂O)₁₂ at a twelfth of the liquid's concentration. One minimum so stands for the liquid's many arrangements. Bound waters may come off as it relaxes, which leaves more than 12 outer ones, and those further ones are subtracted at water's own chemical potential. The solute's conformation isn't searched again among the waters, so it may keep an inner hydrogen bond that they would really open. A free ligand, or an ion with only water's ligands, usually has the mean of two or three independent searches. Any CCSD(T) value with outer waters is ωB97M-V's, plus what CCSD(T) changes in the reaction without them, in which each proton is for this counted as H₃O⁺ less H₂O. There is none if a species has another form among the waters.", "free_energies": "All methods share the terms for nuclear motion: a rigid rotor with B3LYP-D4's unscaled harmonic vibrations, from differences of its forces, with Grimme's free-rotor entropy for modes under about 100 cm⁻¹. Small imaginary wavenumbers, which waters' nearly free turns often give, count as real. The terms include the spin's multiplicity and the symmetry number, which for a complex and its clusters is that of its donors on the nearest ideal polyhedron, halved if it's chiral and its ligand isn't. A linear complex has the whole molecule's, if that is larger. Other forms, conformers and orbital degeneracy aren't counted. Solutes are at 1 mol/L, and water is the pure liquid.", "stand_ins": "So it searched again, with a closed-shell element standing in for the centre, for the outer waters of [MoOF₄(H₂O)], and for the outer waters of [MoOF₃(HF)(H₂O)]. DFT relaxed both results with the real element, and the second was taken if it was clearly lower or a new form.", "energies": "Final energies are single points by PySCF, in the def2-TZVPD basis with density fitting, in SMD's continuum of water at 25 °C, with SMD18's radii for Br and I and at least 2 Å for each metal. Elements past Kr have def2's scalar-relativistic core potentials, and there is no other relativity, no spin–orbit coupling and no counterpoise correction. The second continuum is C-PCM, with 1.2 times the van der Waals radii (1.32 Å for H, and at least 2.4 Å for metals) and no surface tensions. The values in a vacuum are on the same structures. There most ions with two or more negative charges don't bind their last electrons, which only the basis holds in. Open shells are unrestricted. Several fillings of the centre's open shell were tried where its levels lie close.", "water": "With outer waters, a water molecule's chemical potential is the step from (H₂O)₁₂ to (H₂O)₁₃, by the means of about 16 searches of each. Without them, it's that of one molecule in the continuum, at 55.34 mol/L.", "electrons": "The electron is at the standard hydrogen electrode, with H₂ gas at 1 bar calculated in the same method.", "properties": "Charges, spins and Wiberg's bond orders are of ωB97M-V's orbitals in SMD, in intrinsic atomic orbitals that are built on the free atoms' Hartree–Fock orbitals. The frontier levels are that calculation's too, where the lowest empty one is often a diffuse state, and the dipole is about the centre of mass.", "tests": "Of 464 species that were searched again with twice the starts, 13 came out over 14 kJ/mol lower with outer waters, which is 2.5 powers of ten in a constant, and 13 as much higher. The largest fall was 25 kJ/mol. Of 925 searches of outer waters on ions that had several, 1 ended over 25 kJ/mol above their middle one, or the lower of two. Such a stray is left out, but wouldn't be noticed in a complex with a ligand, which nearly always has only one. In 189 reactions with no outer waters, ωB97M-V/def2-QZVPPD was 2.9 kJ/mol from the main method on average (4.2% of their free energies' mean size). In 189 reactions with no outer waters, ωB97M-V by Psi4 was 0.9 kJ/mol from the main method on average (1.3% of their free energies' mean size).", "runs": "The runs below include those on rival forms, whose warnings needn't apply to the forms that are used."}, "no_value_with_outer_waters": "No cluster of [MoOF₃(HF)(H₂O)] lasted in DFT: in 5 attempts, a hydroxide or hydronium ion split off.", "results": [{"model": "with no outer waters", "equation": "[MoOF₄(H₂O)] + H⁺ + e⁻ ⇌ [MoOF₃(HF)(H₂O)]", "known_error": "Against 76 potentials that were measured, or follow from measured constants, ωB97M-V's values with no outer waters were 0.47 V off on average (83% of their mean size), with a mean error of +0.43. The other methods' average misses were: PBE0-D3(BJ) 0.36, r²SCAN-D4 0.27, LC-ωPBE-D3(BJ) 0.44, CCSD(T) 0.29 (on 12). Between like-charged cases that differ only in the ion or the ligand, the 104 changes were off by 29% of their measured mean size, and 99% of the 83 of 0.2 V or more had the right sign. Within one oxidation state, the 46 changes were off by 18% of their measured mean size, and 100% of the 35 of 0.2 V or more had the right sign. The check of ωB97M-V, whose marks were 0.3 V, 50% and 85%, was missed. For the 4 with this case's charges, the mean error was +0.25. Too few have this ion or this ligand to give an error for those.", "standard potential against the hydrogen electrode, in V": {"ωB97M-V": 0.47, "PBE0-D3(BJ)": 0.33, "r²SCAN-D4": -0.17, "LC-ωPBE-D3(BJ)": 0.49}, "agreement": "The 4 methods differ in sign, and span 0.66, or 140% of ωB97M-V's value. They share the structures and the model of the water, whose errors aren't in that spread.", "in_another_continuum": {"ωB97M-V in C-PCM": 0.39}}], "change_per_unit_of_pH_V": -0.059, "free_energy's_parts_kJ_per_mol, with H₂ as the reductant": {"ωB97M-V energy in a vacuum": 7.1, "ωB97M-V SMD solvation": -66.1, "B3LYP-D4 nuclear motion, with spin and symmetry": 14.0, "total with no outer waters": -45.0}, "species": [{"species": "[MoOF₄(H₂O)]", "spin": "singlet", "coordination_number": 6, "shape": "distorted octahedral", "opposite_each_other": ["F and F", "F and F", "H₂O and O"], "bonds_to_the_centre": [{"donor": "F", "B3LYP-D4_lengths_Å": [1.868, 1.868, 1.87, 1.871], "ωB97M-V_bond_orders": [0.71, 0.7, 0.7, 0.7]}, {"donor": "O", "B3LYP-D4_lengths_Å": [1.657], "ωB97M-V_bond_orders": [2.0]}, {"donor": "H₂O", "B3LYP-D4_lengths_Å": [2.331], "ωB97M-V_bond_orders": [0.18]}], "ωB97M-V_charges_e": {"Mo": 2.18, "F, on average": -0.48, "H₂O": 0.13, "O": -0.39}, "most_positive_proton": {"on": "O", "ωB97M-V_charge_e": 0.442, "B3LYP-D4_bond_length_Å": 0.972}, "ωB97M-V_levels_eV": {"highest filled": -12.691, "lowest empty": -2.172}, "ωB97M-V_dipole_D": 4.85, "ωB97M-V_SMD_solvation_energy_kJ_per_mol": -49.1, "B3LYP-D4_zero_point_energy_kJ_per_mol": 95.6, "symmetry_number": 4, "searched": {"relaxations by the learned potential": 352, "constitutions ranked by DFT": 12, "forms that DFT began to relax": 7}, "B3LYP-D4_harmonic_wavenumbers_cm⁻¹": "28i 136 150 168 204 220 240 283 286 289 294 383 568 606 628 640 657 1051 1588 3742 3815", "B3LYP-D4_atoms_Å": "Mo 0.000 0.000 0.000; F -1.198 1.432 -0.025; F -0.445 -0.329 -1.786; F 1.591 -0.933 -0.296; F 0.779 0.749 1.528; O 1.288 1.648 -1.029; O -0.919 -1.169 0.732; H 2.245 1.508 -1.118; H 1.179 2.571 -0.744", "its_clusters_with_outer_waters": [{"hydrogen_bonds_given_to_the_outer_waters": 2, "hydrogen_bonds_taken_from_them": 3, "ωB97M-V_charge_on_them_e": 0.14, "B3LYP-D4_bonds_to_the_centre_Å": {"F": [1.867, 1.869, 1.88, 1.888], "O": [1.665], "H₂O": [2.218]}, "ωB97M-V_chemical_potential_less_that_with_no_outer_waters_kJ_per_mol": 15.7}], "the_first_cluster's_B3LYP-D4_atoms_Å": "Mo 0.000 0.000 0.000; F -1.268 0.644 -1.213; F 0.184 -1.530 -1.077; F 1.646 -0.414 0.779; F 0.110 1.730 0.748; O 1.340 0.897 -1.524; O -1.015 -0.643 1.152; H 2.324 0.937 -1.328; H 1.074 1.802 -1.915; O 4.018 -0.239 3.062; H 4.182 -1.077 2.554; H 4.635 -0.268 3.809; O 1.639 -2.784 -4.512; H 2.277 -3.068 -5.184; H 1.747 -1.805 -4.451; O 4.452 1.801 1.371; H 4.330 1.061 2.030; H 5.325 2.179 1.549; O 1.972 -0.063 -4.124; H 1.684 0.135 -3.205; H 2.938 0.035 -4.097; O 4.496 -1.862 -1.041; H 3.715 -2.341 -1.409; H 4.288 -0.904 -1.119; O 1.008 2.344 -5.184; H 1.387 1.473 -4.923; H 1.703 2.776 -5.704; O 4.374 -2.494 1.591; H 4.452 -2.264 0.625; H 5.184 -2.981 1.802; O 3.939 0.884 -1.109; H 4.431 1.409 -1.759; H 4.192 1.245 -0.218; O 0.677 3.165 -2.562; H 0.820 3.012 -3.525; H 1.392 3.778 -2.260; O 2.354 3.559 1.035; H 3.101 2.938 1.205; H 1.572 2.987 0.953; O 2.325 -3.324 -1.897; H 2.118 -3.196 -2.855; H 1.582 -2.894 -1.442; O 2.634 4.714 -1.425; H 2.590 4.301 -0.523; H 3.513 4.488 -1.763"}, {"species": "[MoOF₃(HF)(H₂O)]", "spin": "doublet", "spins_tried": ["doublet"], "ωB97M-V_⟨S²⟩": 0.755, "coordination_number": 6, "shape": "distorted octahedral", "opposite_each_other": ["F and H₂O", "HF and O"], "bonds_to_the_centre": [{"donor": "F", "B3LYP-D4_lengths_Å": [1.915, 1.921, 1.924], "ωB97M-V_bond_orders": [0.62, 0.6, 0.6]}, {"donor": "HF", "B3LYP-D4_lengths_Å": [2.648], "ωB97M-V_bond_orders": [0.07]}, {"donor": "O", "B3LYP-D4_lengths_Å": [1.659], "ωB97M-V_bond_orders": [2.0]}, {"donor": "H₂O", "B3LYP-D4_lengths_Å": [2.106], "ωB97M-V_bond_orders": [0.36]}], "ωB97M-V_charges_e": {"Mo": 1.94, "F, on average": -0.58, "HF": 0.04, "H₂O": 0.24, "O": -0.49}, "ωB97M-V_spin_on_the_centre": 0.94, "most_positive_proton": {"on": "F", "ωB97M-V_charge_e": 0.516, "B3LYP-D4_bond_length_Å": 0.94}, "ωB97M-V_levels_eV": {"highest filled": -9.371, "lowest empty": -0.201}, "ωB97M-V_dipole_D": 10.29, "ωB97M-V_SMD_solvation_energy_kJ_per_mol": -115.2, "B3LYP-D4_zero_point_energy_kJ_per_mol": 117.5, "symmetry_number": 1, "searched": {"relaxations by the learned potential": 176, "constitutions ranked by DFT": 7, "forms that DFT began to relax": 9}, "B3LYP-D4_harmonic_wavenumbers_cm⁻¹": "84 105 110 118 130 176 188 212 216 242 260 264 275 430 438 553 580 602 694 1045 1574 3703 3780 3858", "B3LYP-D4_atoms_Å": "Mo 0.000 0.000 0.000; F -0.300 1.656 -0.913; F 1.424 0.872 0.949; F -1.902 -0.288 -0.060; F -1.079 1.520 1.880; O -0.062 -1.289 1.664; O 0.690 -0.974 -1.151; H -2.016 1.477 1.931; H 0.547 -1.190 2.418; H -0.895 -1.675 1.991"}], "run_times": ["a search by a learned potential (OrbMol-v2, with a cheap continuum), with single points by B3LYP-D4 in C-PCM water in PySCF, 2 runs (3 to 12 atoms): 18 to 102 s each on 8 vCPUs (AMD EPYC).", "relaxation of the likeliest forms by B3LYP-D4 in C-PCM water, in PySCF, 2 runs (12 to 13 atoms): 139 to 543 s each on 8 vCPUs (AMD EPYC, Intel Xeon).", "a search by a learned potential (OrbMol-v2, with a cheap continuum), with single points and forces by B3LYP-D4 in C-PCM water in PySCF, 2 runs (13 to 15 atoms): 171 to 188 s each on 8 vCPUs (AMD EPYC, Intel Xeon).", "relaxation of the likeliest forms by B3LYP-D4 in C-PCM water, in PySCF (3 atoms): 17 s on 4 vCPUs (AMD EPYC).", "vibrations by B3LYP-D4 in C-PCM water, in PySCF, 3 runs (2 to 9 atoms): 5 to 208 s each on 4 vCPUs (AMD EPYC).", "def2-TZVPD single points in PySCF, in four functionals in SMD water, and in ωB97M-V also in C-PCM and a vacuum, 8 runs (2 to 10 atoms): 5 to 350 s each on 4 vCPUs (AMD EPYC, Intel Xeon).", "a search for forms with more bound waters by a learned potential (OrbMol-v2, with a cheap continuum), with single points by B3LYP-D4 in C-PCM water in PySCF (12 atoms): 27 s on 8 vCPUs (AMD EPYC).", "a search of outer waters by a learned potential (OrbMol-v2, with a cheap continuum), 2 runs (45 to 46 atoms): 703 to 917 s each on 32 vCPUs (AMD EPYC).", "relaxation with outer waters by B3LYP-D4 in C-PCM water, in PySCF, 4 runs (45 to 46 atoms): 575 to 1,424 s each on 16 vCPUs (AMD EPYC, Intel Xeon).", "a search of outer waters by a learned potential (OrbMol-v2, with a cheap continuum), with a closed-shell stand-in for the centre, 2 runs (45 to 46 atoms): 1,202 to 1,234 s each on 32 vCPUs (AMD EPYC).", "vibrations with outer waters by B3LYP-D4 in C-PCM water, in PySCF, 2 runs (45 atoms): 1,170 to 1,177 s each on 32 vCPUs (AMD EPYC, Intel Xeon).", "def2-TZVPD single points in PySCF, in three functionals in SMD water (45 atoms): 980 s on 16 vCPUs (Intel Xeon).", "vibrations by B3LYP-D4 in C-PCM water, in PySCF (10 atoms): 136 s on 16 vCPUs (Intel Xeon).", "relaxation by B3LYP-D4 in C-PCM water, in PySCF (2 atoms): 17 s on 4 vCPUs (AMD EPYC)."]}